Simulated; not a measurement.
{"formula": "BaCdO2", "space_group": "Pnma", "property": "orbital make-up of the electronic states", "method": {"name": "r²SCAN, with Löwdin's projections of the states", "program": "our DFT code", "known_error": "In our tests on 61 crystals, our DFT code and VASP agreed within 0.05 eV on a centre and 1 point on a share nine times in ten, but another choice of orbitals often changes a share by 10 to 60% of itself, and typically moves a centre by 0.1 eV, or by 0.3 for an early metal's d and 0.7 for a metal's p."}, "notes": ["Our DFT code projects the states on free atoms' orbitals, made orthogonal by Löwdin's method, and our own script averages over energy, so counts and shares are approximate.", "A shell's centre is the mean energy of the middle 80% of its filled states, over all its element's atoms, and its marks are the means around their 10% and 90% points. Its count includes its share of the bonds, so a formally empty shell has one too.", "What a shell has below the lowest energy that is counted, as in the 2s bands of N, O and F, is left out, so its count can be short.", "In our tests against measurement (in arXiv:1505.05245 and arXiv:2007.11150), r²SCAN put the d states of Zn and Cd 1.6 to 3.2 eV too high.", "Energies are from the valence-band top, and states are counted down to −12 eV, or −17 for Ba 5p and Cd 4d. A shell may have gaps between its marks, so its centre is a mean and needn't be a level. Weight in a distant band can pull a mark far out, and the centre too.", "The shares of the highest filled and the lowest empty state are means over any states that are degenerate with them. Those within 0.3 eV can differ, since a flatter band nearby can outweigh that state.", "The empty d shell of Ba is projected on for the shares, and not for the counts.", "The d shell of Ba is wide enough to take in part of the neighbours' states, so its weight in the filled states can be too high.", "These states are calculated without spin–orbit coupling, which would split Ba 5p.", "The remaining notes are on the crystal's structure and ground state.", "The gap of an oxide of Zn, Cd, In or tetravalent Sn in r²SCAN is often half the real one."], "caution": "Some of these results are doubtful; see the notes after them.", "values": {"filled_shells": {"Ba 5p": {"electrons_per_atom": 5.9, "centre_eV": -11.07, "lower_mark_eV": -11.5, "upper_mark_eV": -10.0}, "Cd 4d": {"electrons_per_atom": 9.9, "centre_eV": -7.01, "lower_mark_eV": -7.3, "upper_mark_eV": -6.1}, "O 2p": {"electrons_per_atom": 5.4, "centre_eV": -1.61, "lower_mark_eV": -4.2, "upper_mark_eV": -0.6}}, "shares_within_0.3_eV_of_the_valence_band_top_percent": {"O 2p": 87, "Cd 4d": 8, "Ba 5d": 1, "the rest": 3}, "shares_within_0.3_eV_of_the_conduction_band_bottom_percent": {"O 2p": 19, "Ba 5d": 7, "the rest": 74}, "shares_of_the_highest_filled_state_percent": {"O 2p": 89, "Cd 4d": 8, "the rest": 2}, "shares_of_the_lowest_empty_state_percent": {"O 2p": 15, "Ba 5d": 6, "the rest": 78}}, "structure": {"cell": {"a": 6.162, "b": 3.67, "c": 11.968}, "sites": [["Ba", "4c", 0.1024, 0.25, 0.1425], ["Cd", "4c", 0.4072, 0.25, 0.8931], ["O", "4c", 0.1451, 0.25, 0.749], ["O", "4c", 0.2192, 0.25, 0.4819]], "relaxed_in": "r²SCAN", "starting_structure": "a measured one from the Crystallography Open Database"}, "ground_state": {"method": "r²SCAN", "program": "our DFT code", "energy_above_hull_meV_per_atom": 0, "magnetic_order": "none"}, "notes_on_the_results": {"notes": ["The highest energy at which Ba 5p holds most of the states is −10.44 eV, and the next band begins 3.00 eV above that.", "The rest of the states lies in shells that aren't named, such as most elements' outer s, or in no orbital, as between the atoms. At the conduction-band bottom it is so large that the named shells are a poor description. Most metals' empty p shells aren't projected on, so their neighbours' counts and shares take in part of that weight."]}, "run_times": {"this_property": ["Our DFT code, r²SCAN single point with density of states, 2 runs (16 atoms, 84 k-points, 675-point k-mesh for the density of states): 22 to 26 s each on 16 vCPUs (AMD EPYC).", "Of these, the runs added for the analysis of the shells (methods run: r²SCAN) used 5.9 vCPU-minutes.", "Of these, the runs added for the analysis of the band edges (methods run: r²SCAN) used 6.9 vCPU-minutes.", "A calculation may also rest on runs that weren't added for it."]}}